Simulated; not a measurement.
{"formula": "Ba3BeON2", "space_group": "P4/mmm", "property": "relaxed structure and formation energy", "method": {"name": "r²SCAN", "program": "dft", "known_error": "On compounds other than oxides and halides in our tests, it missed measured formation enthalpies by 0.06 eV per atom and volumes by 1.6% on average. Its competing phases and elements may have used any of our builds. Put on one zero, their energies agreed within 0.13 meV per atom in nine of ten, but about one magnetic run in fifty ended in another state."}, "notes": ["A learned potential took the relaxation's first steps, and DFT finished it. No distortion of lower symmetry was looked for, except any that an order of spins or orbitals brings, so the crystal may be unstable against one.", "The hull is built from a list of measured and predicted phases of these elements, in the same method. Most of those were relaxed by a learned potential and then loosely by DFT, which in a few left the potential's cell as it was.", "A label such as Ba1 counts that element's sites, in the structure's order.", "The formation energy is relative to bcc Ba, hcp Be, O₂ molecules and N₂ molecules.", "Our list of phases has no other structure of this formula, so none was compared."], "structure": {"cell": {"a": 4.054, "c": 8.808}, "sites": [["Ba", "1a", 0, 0, 0], ["Ba", "2h", 0.5, 0.5, 0.2956], ["Be", "1b", 0, 0, 0.5], ["O", "1c", 0.5, 0.5, 0], ["N", "2g", 0, 0, 0.3244]], "relaxed_in": "r²SCAN", "before_relaxation": {"source": "a calculated one, made by putting other elements into a structure from the Materials Project or the Crystallography Open Database and relaxing it with the learned potential PET-OMat", "space_group": "P4/mmm", "cell": {"a": 4.087, "c": 8.925}, "sites": [["Ba", "1a", 0, 0, 0], ["Ba", "2h", 0.5, 0.5, 0.2959], ["Be", "1b", 0, 0, 0.5], ["O", "1c", 0.5, 0.5, 0], ["N", "2g", 0, 0, 0.3253]]}}, "values": {"formation_energy_eV_per_atom": -1.391, "energy_above_hull_meV_per_atom": 32, "cohesive_energy_eV_per_atom": 4.58, "band_gap_eV": 0.78, "gap_is_direct": false, "least_direct_gap_eV": 0.89, "density_g_per_cm3": 5.33, "volume_Å3_per_atom": 20.68, "magnetic_order": "none", "dimensions_of_bonding": 3, "is_polar": false, "nearest_neighbours_Å": {"Be–N": 1.55, "Ba–O": 2.6, "Ba–N": 2.86}, "neighbours": {"Ba1": "2 N at 2.86 Å and 4 O at 2.87 Å [BaN₂O₄ octahedron]", "Ba2": "1 O at 2.60 Å and 4 N at 2.88 Å [BaON₄ square pyramid]", "Be": "2 N at 1.55 Å (180° apart)", "O": "6 Ba (2 at 2.60 and 4 at 2.87 Å)", "N": "1 Be at 1.55 Å and 5 Ba (1 at 2.86 and 4 at 2.88 Å)"}, "shortest_distances_of_other_pairs_Å": {"Ba–Be": 3.38, "Ba–Ba": 3.6}, "lowest_mixture_of_other_formulas": [{"formula": "BaBe2N2", "space_group": "I4/mcm", "share_of_atoms": 0.357, "formation_energy_eV_per_atom": -1.147, "structure_is_from": "the Materials Project"}, {"formula": "Ba12N7", "space_group": "P2/m", "share_of_atoms": 0.319, "formation_energy_eV_per_atom": -0.624, "structure_is_from": "our own calculations"}, {"formula": "BaO", "space_group": "Fm-3m", "share_of_atoms": 0.286, "formation_energy_eV_per_atom": -2.759, "structure_is_from": "the Materials Project"}, {"formula": "BaN2", "space_group": "C2/c", "share_of_atoms": 0.038, "formation_energy_eV_per_atom": -0.68, "structure_is_from": "the Materials Project"}], "energy_above_that_mixture_meV_per_atom": 32}, "notes_on_the_results": {"notes": ["Through its 4 O and 2 N, Ba1 shares edges with 12 Ba, and corners with 4 Ba (Ba–O–Ba 180°). Through its 1 O and 4 N, Ba2 shares edges with 8 Ba, and corners with 5 Ba (Ba–O/N–Ba 170 to 180°). That count leaves out Be.", "No moments survive from a start with parallel spins.", "The band gap is indirect, from A to Γ. The least direct gap lies at A.", "At its size, the gap in r²SCAN is typically 20 to 40% too narrow, by our tests, and can be under half the real one."]}, "run_times": {"relaxation_and_ground_state": ["The learned potential PET-MAD, first guess at the structure, which DFT may not use (7 atoms): 11 s on 4 vCPUs (Intel Xeon).", "r²SCAN single point, 2 runs (7 atoms): 10 s (64 k-points, spin-polarised) and 10 s (294 k-points) on 4 vCPUs (Intel Xeon).", "r²SCAN relaxation (7 atoms, 128 k-points, 5 steps): 15 s on 4 vCPUs (Intel Xeon).", "r²SCAN single point with band energies, 3 runs (7 atoms, 144 k-points): from 9 s (bands at 5 k-points) to 13 s (bands at 104 k-points) on 4 vCPUs (Intel Xeon), summing to 33 s.", "Together these used 5.3 vCPU-minutes."]}}